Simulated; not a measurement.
{"formula": "Ag2GeF6", "space_group": "P2_1/c", "property": "electric field gradients and quadrupole couplings", "method": {"name": "r²SCAN", "program": "dft", "known_error": "In our tests on 74 crystals, 83 quadrupole couplings of various elements lay typically 10% from the measured ones, and within 25% four times in five, though small ones can be far off."}, "notes": ["The gradients are for atoms at rest. Vzz is the tensor's principal value of largest size. A coupling is the size of eQVzz/h, for the isotope's tabulated quadrupole moment Q (Stone, IAEA, INDC(NDS)-0833, 2021). A site's number counts its element's sites in the structure's order.", "The remaining notes are on the crystal's structure and ground state.", "The crystal lies 6 meV per atom above another structure of this formula, one from Alexandria in space group P2_1/c too but with its atoms arranged differently.", "r²SCAN puts Cu's and Ag's filled d levels too high, so such a compound's gap is typically 1 to 2 eV too narrow, and can close."], "caution": "Some of these results are doubtful; see the notes after them.", "values": {"sites": {"Ag": {"Vzz_1e21_V_per_m2": -2.68, "asymmetry": 0.74}, "Ge": {"Vzz_1e21_V_per_m2": -0.41, "asymmetry": 0.85, "Vzz_axis": "towards a neighbouring F", "isotope": "73Ge", "quadrupole_coupling_size_MHz": 1.95, "highest_NQR_line_MHz": 0.305}, "F1": {"Vzz_1e21_V_per_m2": 11.7, "asymmetry": 0.28}, "F2": {"Vzz_1e21_V_per_m2": 12.3, "asymmetry": 0.14}, "F3": {"Vzz_1e21_V_per_m2": 11.4, "asymmetry": 0.11}}}, "structure": {"cell": {"a": 5.76, "b": 5.705, "c": 9.539, "beta": 125.2}, "sites": [["Ag", "4e", 0.2754, 0.0441, 0.761], ["Ge", "2a", 0, 0, 0], ["F", "4e", 0.1223, 0.0342, 0.2206], ["F", "4e", 0.2257, 0.7463, 0.0575], ["F", "4e", 0.2872, 0.1852, 0.0399]], "relaxed_in": "r²SCAN", "starting_structure": "a calculated one from the Alexandria database"}, "ground_state": {"method": "r²SCAN", "program": "dft", "energy_above_hull_meV_per_atom": 6, "magnetic_order": "none"}, "notes_on_the_results": {"notes": ["By Löwdin's projections, Ge's p orbital along the axis of Vzz holds 0.47 electrons, and the two across it 0.47 each on average. These counts move charge from anions to cations, so they compare only between sites with like neighbours, and to about 0.03 electron. In our tests an imbalance of under 0.2 electron followed the gradient poorly.", "Where the asymmetry is near 1, Vzz's sign and axis say little."]}, "run_times": {"this_property": ["r²SCAN single point with electric field gradients (18 atoms, 150 k-points): 8 s on 16 vCPUs (AMD EPYC).", "r²SCAN single point (18 atoms, 150 k-points): 16 s on 16 vCPUs (AMD EPYC).", "Together these used 6.4 vCPU-minutes."]}}